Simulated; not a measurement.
{"formula": "ZrSnSe2S2", "space_group": "Pmn2_1", "property": "band gap", "method": {"name": "HSE06, without phonons or spin–orbit coupling, but for the values that name the coupling", "program": "dft", "known_error": "In our tests on 27 semiconductors to which it gave under 1 eV, HSE06 missed the measured gap by 0.2 eV on average."}, "notes": ["HSE06's band edges were sought on its k-mesh, at points where the ground state's bands lie at or near their edges, and where its own levels pointed to a narrower gap. So a place that symmetry doesn't fix is usually taken from those bands, and is only rough.", "The change that spin–orbit coupling makes to the gap is from HSE06 made self-consistent with it.", "Coordinates of k are in the reciprocal axes of the conventional cell."], "caution": "The crystal's structure or ground state is in some doubt; see the notes after the results.", "values": {"band_gap_eV": 0.53, "gap_type": "indirect", "valence_top_at": "zone-boundary point k = (0, 0.5, 0)", "conduction_bottom_at": "near k = (0.47, 0.5, 0)", "least_direct_gap_eV": 1.15, "least_direct_gap_at": "Γ", "band_gap_with_spin_orbit_eV": 0.5, "least_direct_gap_with_spin_orbit_eV": 1.11}, "structure": {"cell": {"a": 3.729, "b": 6.583, "c": 12.206}, "sites": [["Zr", "2a", 0, 0.0879, 0], ["Sn", "2a", 0, 0.4145, 0.4971], ["Se", "2a", 0, 0.4296, 0.1291], ["Se", "2a", 0, 0.7476, 0.8673], ["S", "2a", 0, 0.0742, 0.6146], ["S", "2a", 0, 0.7547, 0.3829]], "relaxed_in": "r²SCAN+rVV10", "starting_structure": "a calculated one from the Open Quantum Materials Database"}, "ground_state": {"method": "r²SCAN+rVV10", "program": "dft", "energy_above_hull_meV_per_atom": 91, "band_gap_eV": 0.18, "band_gap_with_spin_orbit_eV": 0.14, "magnetic_order": "none"}, "notes_on_the_results": {"notes": ["The remaining notes are on the crystal's structure and ground state.", "The crystal's relaxation moved far from the starting structure."]}, "run_times": {"this_property": ["HSE06 single point with band energies, 2 runs (12 atoms): 18 s (18 k-points, bands at 2 k-points) and 37 s (56 k-points, bands at 4 k-points) on 16 vCPUs (AMD EPYC).", "HSE06+SOC single point with band energies (12 atoms, 18 k-points, bands at 2 k-points): 2.1 min on 16 vCPUs (AMD EPYC).", "Together these used 49 vCPU-minutes."]}}